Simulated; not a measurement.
{"formula": "RbPuF6", "space_group": "R-3", "property": "magnetic ground state among collinear orders", "method": {"name": "r²SCAN", "program": "dft", "known_error": "On compounds of Ce, Yb and the actinides in our tests, it told rightly whether a magnet has a net moment or is an antiferromagnet in 29 of 41, and gave moments to 30 of 43 that have no magnetic order."}, "notes": ["The moments are spins alone, and a site's is that within a sphere whose radius is about 0.4 of its atom's shortest bond.", "The values with spin–orbit coupling rest on a further run, with no atom moved and the spins started along c. All the others leave it out. A small change in an actinide's spin doesn't show that the coupling matters little.", "A partly filled 5f shell has several states in r²SCAN, and a calculation can end in one that is up to 0.1 eV per atom above the lowest, with another gap and another ranking of the magnetic orders.", "The moments on plutonium are the spins alone, without the orbital moment, which opposes the spin and is usually as large or larger. The real moments on plutonium, and their order, may be quite different, or they may vanish.", "r²SCAN puts the filled 5f levels of plutonium too high and the empty ones too low, so the real gap may be much wider than r²SCAN's, as it was by 1.5 to 2 eV in our tests of three dioxides."], "caution": "Some of these results are doubtful; see the notes after them.", "values": {"magnetic_order": "ferromagnetic", "kind_of_order_is_decided_in_this_method": false, "net_moment_μB_per_formula_unit": 3.0, "magnetisation_T": 0.26, "site_moments_μB": {"Pu": 2.65}, "with_spin_orbit": {"sizes_of_spin_moments_μB": {"Pu": 2.49}, "net_spin_moment_μB_per_formula_unit": 2.84}, "without_it_on_the_same_k_points": {"sizes_of_spin_moments_μB": {"Pu": 2.65}, "net_spin_moment_μB_per_formula_unit": 3.0}}, "structure": {"cell": {"a": 7.728, "c": 7.899}, "sites": [["Rb", "3a", 0, 0, 0], ["Pu", "3b", 0, 0, 0.5], ["F", "18f", 0.0513, 0.233, 0.6587]], "relaxed_in": "r²SCAN", "starting_structure": "a calculated one from the Alexandria database"}, "ground_state": {"method": "r²SCAN", "program": "dft", "energy_above_hull_meV_per_atom": 0}, "notes_on_the_results": {"notes": ["The lowest orders that were compared lie within 1 meV per magnetic atom of each other, so in this method the crystal would order only below about 10 K, if at all, unless other pairs of spins couple more strongly.", "The magnetic order is undecided, since the lowest states are too close to rank with confidence. One of them has opposed spins and no net moment, and the values are for another.", "This is the lowest state found from six collinear starts. With the full k-points, and relaxed only where that promised a gain, the best other state, in which the share of Pu–Pu pairs that are opposed is all at 5.18 Å, lies within 0.1 meV per Pu of it."]}}